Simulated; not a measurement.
{"formula": "Rb2CeNpS4", "space_group": "P2/m", "property": "a calculation that gave no result", "of": {"calculation": "the spins' linear response", "settings": {"transition": "Néel", "functional": "r2SCAN"}}, "method": {"name": "the spins' linear response, for the crystal as relaxed in r²SCAN+rVV10", "program": "dft"}, "notes": ["The remaining notes are on the crystal's structure and ground state.", "r²SCAN leaves the 4f electron of trivalent Ce at the Fermi level, which can make an insulator a metal. A partly filled 4f shell has several states in r²SCAN, and a calculation can end in one that is up to 0.1 eV per atom above the lowest.", "A partly filled 5f shell has several states in r²SCAN, and a calculation can end in one that is up to 0.1 eV per atom above the lowest, with another gap and another ranking of the magnetic orders.", "The ground state's moments on neptunium are the spins alone, without the orbital moments that spin–orbit coupling brings. The real moments on neptunium, and their order, may be quite different, or they may vanish.", "r²SCAN puts the filled 5f levels of neptunium too high and the empty ones too low, so the real gap may be much wider than r²SCAN's.", "r²SCAN+rVV10 can choose the wrong magnetic order, or give one to a crystal that really has none."], "caution": "The crystal's structure or ground state is in some doubt; see the notes after the results.", "structure": {"cell": {"a": 7.289, "b": 4.211, "c": 7.969, "beta": 107.73}, "sites": [["Rb", "1a", 0, 0, 0], ["Rb", "1e", 0.5, 0.5, 0], ["Ce", "1f", 0, 0.5, 0.5], ["Np", "1g", 0.5, 0, 0.5], ["S", "2m", 0.2362, 0, 0.6988], ["S", "2n", 0.271, 0.5, 0.3032]], "relaxed_in": "r²SCAN+rVV10", "starting_structure": "a calculated one from the Alexandria database"}, "ground_state": {"method": "r²SCAN+rVV10", "program": "dft", "energy_above_hull_meV_per_atom": 0, "magnetic_order": "antiferromagnetic"}, "notes_on_the_results": {"notes": ["The calculation in r²SCAN gave no ordering temperature. The response couldn't be completed, as happens where a moment dies on the finer mesh or the state is unstable, so there are no values.", "The remaining notes are on the crystal's structure and ground state.", "A further run with spin–orbit coupling ended with markedly other moments than the ground state's, which may or may not be the coupling's doing."]}, "run_times": {"this_calculation": ["r²SCAN single point (16 atoms, 36 k-points, spin-polarised, light settings): 4.6 min on 16 vCPUs (Intel Xeon).", "r²SCAN single point with exchange couplings, stopped by an error (16 atoms, 64 k-points, spin-polarised): 6.5 min on 32 vCPUs (Intel Xeon).", "Together these used 4.7 vCPU-hours."]}}